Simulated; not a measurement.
{"formula": "Pr6Fe13Pb", "space_group": "I4/mcm", "property": "plasma frequency and Fermi velocity", "method": {"name": "r²SCAN", "program": "Our DFT code and BoltzTraP2 26.3.1", "known_error": "In our tests on 28 metals, its plasma frequencies missed the measured ones by 13% in the median and were mostly too high, most of all in the magnets Fe and FeSn, at 1.7 and 2.6 times the measured."}, "notes": ["These are the figures of the magnetic order that is given, and can change much with that order.", "The remaining notes are on the crystal's structure and ground state.", "Pr is calculated as trivalent, with its 4f electrons held in the core, so their moment and levels are left out. Its PAW file is pslibrary's, regenerated with an added f projector that was set by agreement with VASP.", "r²SCAN puts the magnetic metals Cr, Fe and Co too low in energy beside many of their compounds, so one that has been made can seem unstable, most of all where that element is among its competing phases.", "r²SCAN can give a metal moments that are too large, or that the real one lacks, and can choose the wrong order."], "caution": "Some of these results are doubtful; see the notes after them.", "values": {"plasma_frequency_eV": null, "rms_fermi_velocity_1e5_m_per_s": null, "resistivity_times_mean_free_path_1e-16_ohm_m2": null}, "structure": {"cell": {"a": 8.154, "c": 23.987}, "sites": [["Pr", "8f", 0, 0, 0.1048], ["Pr", "16l", 0.1627, 0.6627, 0.1857], ["Fe", "4d", 0, 0.5, 0], ["Fe", "16k", 0.067, 0.2092, 0], ["Fe", "16l", 0.1115, 0.6115, 0.4091], ["Fe", "16l", 0.1784, 0.6784, 0.0568], ["Pb", "4a", 0, 0, 0.25]], "relaxed_in": "r²SCAN", "starting_structure": "a measured one from the Crystallography Open Database"}, "ground_state": {"method": "r²SCAN", "program": "our DFT code", "energy_above_hull_meV_per_atom": 26, "magnetic_order_without_4f_moments": "antiferromagnetic"}, "notes_on_the_results": {"notes": ["The sums over the Fermi surface are at 300 K, without spin–orbit coupling. The plasma frequency is Drude's, unscreened. All electrons are taken to have one mean free path λ, which isn't calculated. Correlations that make electrons heavier are left out. The figures below failed a check, so they are only a guide, and aren't given as values.", "The plasma frequency is 1.13 eV in the ab plane and 0.75 along c, with a root mean square of 1.02. The root-mean-square velocity is 1.05 × 10⁵ m/s. On their own k-mesh, these sums have 0.72 states per eV and atom at the Fermi level.", "The resistivity times λ is 47.3 × 10⁻¹⁶ Ω m² in the ab plane and 93.9 along c, with a harmonic mean of 56.7.", "These figures aren't quite converged: between the two densest k-meshes that were used, the lowest, the middle and the highest plasma frequency differ by 0.02, 0.04 and 0.04 eV, and their root mean square by 4%.", "These figures fail our check of the slopes at some points, where the interpolated ones are about 11% too shallow."]}, "run_times": {"this_property": ["Our DFT code, r²SCAN single point with band energies, 36 runs (80 atoms, 64 k-points, spin-polarised): from 2.6 min (bands at 12 k-points) to 24 min (bands at 80 k-points) on 16 vCPUs, summing to 7.2 h.", "BoltzTraP2, band interpolation and Boltzmann transport, 6 runs (80 atoms, 70 bands): from 5 s (12 irreducible k-points) to 15 s (693 irreducible k-points) on 4 vCPUs (AMD EPYC), summing to 45 s.", "Together these used 116 vCPU-hours."]}}